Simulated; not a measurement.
{"formula": "Ti4BN2", "space_group": "Cmcm", "property": "dilute substitutional solute", "of": {"solute": "Ba", "on_the_site_of": "Ti"}, "method": {"name": "r²SCAN supercell, relaxed in a fixed cell and corrected for its strain", "program": "dft", "known_error": "In pure non-magnetic metals, plain r²SCAN missed 22 measured heats of solution by 0.13 eV on average and up to 0.5, 32 changes of volume by 0.6 Å³ and up to 3.8, with transition metals' the worst, and 18 bindings with a vacancy by 0.07 eV and up to 0.2, and all three heats at saturation were 0.3 to 0.7 eV too high; no compound was checked."}, "notes": ["One atom of Ba took the place of one of Ti in a supercell of 98 atoms that repeats every 9.9 Å, and the atoms were relaxed in the fixed cell. Each of three unlike sites was calculated.", "An element's sites are numbered in the order in which the structure lists them."], "structure": {"cell": {"a": 3.047, "b": 9.879, "c": 10.212}, "sites": [["Ti", "4a", 0, 0, 0], ["Ti", "4c", 0, 0.4421, 0.25], ["Ti", "8f", 0, 0.2697, 0.6158], ["B", "4c", 0, 0.1064, 0.25], ["N", "8f", 0, 0.3642, 0.0632]], "relaxed_in": "r²SCAN", "starting_structure": "a calculated one from the Alexandria database"}, "values": {"replaces": "Ti", "site": ["Ti", "8f", 0, 0.2697, 0.6158], "heat_of_solution_from_its_element_eV": 7.07, "chemical_potential_of_the_replaced_atom_for_that_heat_from_its_element_eV": -0.37, "heat_of_solution_at_saturation_eV": 7.07, "change_of_volume_Å3_per_solute_atom": 16.9}, "ground_state": {"method": "r²SCAN", "program": "dft", "energy_above_hull_meV_per_atom": 26, "magnetic_order": "none"}, "notes_on_the_results": {"notes": ["Its heat of solution on Ti3 is 7.07 eV, counted from bcc Ba (space group Im-3m). By these energies the host lies above a mixture of other phases, and so can't grow in equilibrium. The conditions that those would set stand in for its growth, with a chemical potential, counted from the element at 0 K, of −0.37 eV for Ti. The heat would be 7.50 eV on Ti1 and 7.80 eV on Ti2. None of the compounds of Ba that were calculated would form first in that growth, so the heat at saturation is the same. The higher the heat at saturation, the less dissolves there. The other elements' sites weren't calculated, and may be cheaper. The host lies 26 meV per atom above its competing phases of other formulas, and is taken as level with them for the chemical potentials, which is a convention: setting them by the host and some of those phases could move a heat by many times that much.", "With the Ba on Ti3, relaxing moves the nearest atoms: 3 N by 0.17 Å outwards on average; 2 B by 0.47 Å outwards. The Ba ends 0.34 Å off the site, and as nearest neighbours has 3 N at 2.41 to 2.47 Å, 1 Ti at 2.53 Å and 2 B at 2.59 Å. By the cell's stress and the host's bulk modulus, each atom of Ba would swell the crystal by 16.9 Å³, or 154% of a mean atom's volume. For the fixed cell's strain, 0.13 eV has been taken off its energy there. For a large misfit, larger cells changed the heats by up to 0.2 eV in our three tests, and may change them by more. This state has no moments, and no run started with one on the solute.", "On Ti1 the Ba would change the volume by +18.9 Å³, and has 4 N at 2.42 Å. On Ti2 it would change the volume by +16.8 Å³, and has 2 N at 2.38 Å, 2 B at 2.53 to 2.59 Å and 1 Ti at 2.74 Å.", "No site between the atoms was calculated. Each cell was relaxed again after the Ba had been pushed 0.3 Å off its place, so that no symmetry could hold it. That lowered the cell's energy by 0.08 eV for the lone Ba on Ti2, and the results above are for that form. A lower form may still have been missed. Zero-point motion and the entropy of vibrations are left out."]}, "run_times": {"this_property": ["Choice of a supercell: 2 s on 16 vCPUs (AMD EPYC).", "r²SCAN single point (14 atoms, 1,008 k-points): 2.2 min on 4 vCPUs (Intel Xeon 6975P-C).", "r²SCAN single point, 9 runs: from 39 s (14 atoms, 1,008 k-points) to 6.0 min (98 atoms, 144 k-points) on 16 vCPUs, summing to 29 min.", "r²SCAN single point (14 atoms, 1,008 k-points): 4 s on one H100 GPU.", "r²SCAN relaxation in a fixed cell, 10 runs (98 atoms, 3×3×3 k-mesh): from 60 s (6 steps) to 5.6 min (8 steps) on 16 vCPUs, summing to 24 min.", "Together these used 14 vCPU-hours and 4 s of an H100.", "Its runs, timed or not, include those on the perfect crystal, but not any shared ones behind its elements' energies and its competing phases."]}}